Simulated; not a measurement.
{"material": "ZrN on Ge(111)", "family": "metallic compounds on silicon and germanium", "design": {"semiconductor": "Ge", "face": "(111)", "contact": "ZrN"}, "name": "ZrN on Ge(111)", "semiconductor": "Ge", "semiconductor_face": "(111)", "contact": "ZrN", "contact_structure": "rock salt", "contact_space_group": "Fm-3m", "spin": "none, so any magnetic order is left out", "terminating_element": null, "segregated_element": null, "method": "Periodic cells of alternating semiconductor and contact, each with two interfaces and its own orientation of the contact, which takes the strain. The learned potential PET-MAD chose each cell's endings and arrangement. Our DFT code then relaxed all but the semiconductor's middle in r²SCAN (PAW, 480 eV). A barrier joins r²SCAN's Fermi level to the bulk's HSE06 band edges through the electrostatic potential in that middle, with spin–orbit coupling in the valence edge. It and the interface energy are means of the cell's two interfaces. The interface energy is against the bulk semiconductor and the strained contact, whose strain energy is the learned potential's, at the chemical potentials given, which are in the middle of any range that is left free, and against the pure element for any added atoms. That with no reservoir has each cell at the potentials that favour it least, of those that the two crystals allow. A relaxation has settled once its forces are under 0.12 eV/Å and the next step promises under 0.03 eV, or once they are under 0.35 eV/Å and two steps have gained under 0.03 eV.", "check_against_measurements": {"summary": "This method failed its comparison with measurements on such contacts. Against published barriers of 12 compound contacts on Si and Ge, half of them sputtered nitrides and most with one reading, it was 0.30 eV off (root mean square). The difference between two contacts was 0.36 eV off, which is worse than the 0.26 eV of predicting none, and had the right sign in only 7 of 18 pairs that differ by 0.2 eV or more. Three of the nitrides, including the worst miss, had an amorphous layer at the interface, which the calculation lacks, but it fails without them too. SiGe and interface energies are unchecked. So these values are this method's, and aren't known to be a real contact's.", "properties": {}}, "known_limit": "In the comparison with measurements, six of the seven contacts on Ge whose electron barriers were calculated under 0.35 eV measure 0.49 to 0.60 eV. So a low calculated electron barrier on Ge, or a high one for holes, is probably not a real contact's.", "notes": ["with one cell, the barrier is that of the arrangement found, and another search could give a different one", "every interface is clean and at 0 K; the search lets the outer 3 to 4 Å of each crystal mix, which for a reactive metal can take up most or all of the contact, as that may be only 11 Å thick", "the search is short and can miss the lowest arrangement, and the barriers have no image lowering or band bending", "the k-mesh is shifted to leave out the zone's centre, so states at a band's very edge aren't sampled; a negative barrier means that the Fermi level lies in the band, and its size is rough", "VASP supplied the band edges' small steps from the k-mesh to the true extrema, and the spin–orbit shift"], "electron_barrier_eV": 0.28, "hole_barrier_eV": 0.37, "hse06_band_gap_eV": 0.65, "interface_energy_J_per_m2": 1.8, "interface_energy_with_no_reservoir_J_per_m2": 2.12, "values_are": "means over the cells", "cells_without_a_result": 0, "barrier_standard_error_eV": 0.14, "barrier_standard_error_is": "from the 0.14 eV by which such a contact's cells usually scatter", "chemical_potentials_against_the_elements_eV": {"Ge": 0.0, "Zr": -1.94, "N": -1.94}, "cells": [{"contact_face": "(111)", "contact_strains_percent": [-5.5, -5.5], "area_angstrom2": 97.6, "formula": "Ge112N48Zr50", "electron_barrier_eV": 0.28, "hole_barrier_eV": 0.37, "interface_energy_J_per_m2": 1.8, "k_mesh": [4, 4, 1], "largest_force_eV_per_angstrom": 0.107, "relaxation_settled": true, "thickest_mixed_layer_angstrom": 0.0, "contact_atoms": 98, "contact_atoms_over_3.6_angstrom_from_the_semiconductors": 79, "structure_from_the_learned_potential": {"lattice_angstrom": [[-2.007, 10.427, 0.0], [-8.027, -6.951, 0.0], [-1.689, -3.218, 39.119]], "species": ["Zr", "Zr", "Zr", "Zr", "Zr", "Zr", "Zr", "Zr", "Zr", "Zr", "Zr", "Zr", "N", "N", "N", "N", "N", "N", "N", "N", "N", "N", "N", "N", "Zr", "Zr", "Zr", "Zr", "Zr", "Zr", "Zr", "Ge", "Ge", "Ge", "Ge", "Ge", "Ge", "Ge", "Ge", "Ge", "Ge", "Ge", "Ge", "Ge", "Ge", "Ge", "Ge", "Ge", "Ge", "Ge", "Ge", "Ge", "Ge", "Ge", "Ge", "Ge", "Ge", "Ge", "Ge", "Ge", "Ge", "Ge", "Ge", "Ge", "Ge", "Ge", "Ge", "Ge", "Ge", "Ge", "Ge", "Ge", "Ge", "Ge", "Ge", "Ge", "Ge", "Ge", "Ge", "Ge", "Ge", "Ge", "Ge", "Ge", "Ge", "Ge", "Ge", "Ge", "Ge", "Ge", "Ge", "Ge", "Ge", "Ge", "Ge", "Ge", "Ge", "Ge", "Ge", "Ge", "Ge", "Ge", "Ge", "Ge", "Ge", "Ge", "Ge", "Ge", "Ge", "Ge", "Ge", "Ge", "Ge", "Ge", "Ge", "Ge", "Ge", "Ge", "Ge", "Ge", "Ge", "Ge", "Ge", "Ge", "Ge", "Ge", "Ge", "Ge", "Ge", "Ge", "Ge", "Ge", "Ge", "Ge", "Ge", "Ge", "Ge", "Ge", "Ge", "Ge", "Ge", "Ge", "Ge", "Zr", "Zr", "Zr", "Zr", "Zr", "Zr", "Zr", "N", "N", "N", "N", "N", "N", "N", "N", "N", "N", "N", "N", "Zr", "Zr", "Zr", "Zr", "Zr", "Zr", "Zr", "Zr", "Zr", "Zr", "Zr", "Zr", "N", "N", "N", "N", "N", "N", "N", "N", "N", "N", "N", "N", "Zr", "Zr", "Zr", "Zr", "Zr", "Zr", "Zr", "Zr", "Zr", "Zr", "Zr", "Zr", "N", "N", "N", "N", "N", "N", "N", "N", "N", "N", "N", "N"], "cartesian_positions_angstrom": [[-5.38, 1.214, -16.788], [-4.267, 4.067, -16.787], [-2.354, 1.679, -16.79], [-7.371, 3.545, -16.792], [-3.37, -1.208, -16.789], [-1.256, 4.628, -16.785], [-3.268, 6.886, -16.77], [-2.416, 9.833, -16.778], [-8.32, 0.668, -16.769], [-6.374, 6.378, -16.713], [-7.325, -4.598, -16.716], [-6.321, -1.765, -16.709], [-3.714, 0.559, -15.589], [-5.668, 2.956, -15.59], [-2.617, 3.446, -15.588], [-8.742, 2.404, -15.574], [-3.7, 8.599, -15.571], [-1.554, 6.388, -15.568], [-4.642, 5.742, -15.347], [-0.716, 1.168, -15.348], [-6.639, 0.054, -15.342], [-7.68, 5.131, -15.179], [-4.587, -2.271, -15.175], [-7.753, -2.847, -15.174], [-5.85, 4.394, -14.176], [-4.862, -0.309, -14.168], [-1.285, 2.886, -14.173], [-9.156, 3.834, -14.16], [-4.735, 7.531, -14.156], [-8.137, -0.92, -14.152], [-6.006, -3.468, -13.863], [-3.996, 2.313, -12.358], [-7.919, 2.267, -12.149], [-1.998, -1.052, -12.144], [-2.091, 5.734, -12.151], [-7.866, -4.711, -11.859], [-6.014, 5.956, -11.859], [-6.145, -1.251, -11.857], [-5.94, 3.457, -11.167], [-2.04, 3.427, -11.165], [-4.019, 0.063, -11.159], [-9.947, 3.37, -11.094], [-8.145, -0.011, -11.097], [-3.947, 7.067, -11.09], [-6.006, -3.479, -10.854], [-5.978, 3.482, -8.674], [-2.008, 3.439, -8.672], [-4.03, 0.024, -8.668], [-10.027, 3.45, -8.622], [-8.038, 0.01, -8.623], [-3.986, 6.958, -8.619], [-6.012, -3.479, -8.447], [-6.02, 1.173, -7.807], [-3.988, 4.628, -7.806], [-2.009, 1.142, -7.806], [-8.005, 4.589, -7.79], [-8.062, -2.312, -7.791], [-3.978, -2.287, -7.79], [-2.0, 8.107, -7.771], [-8.027, -2.317, -5.325], [-2.007, 8.11, -5.325], [-6.02, 1.158, -5.325], [-8.027, 4.634, -5.325], [-2.007, 1.158, -5.325], [-4.013, 4.634, -5.325], [-4.013, -2.317, -5.325], [-6.02, -1.158, -4.506], [-8.027, 2.317, -4.506], [-4.013, 2.317, -4.506], [-6.02, 5.793, -4.506], [-8.027, -4.634, -4.506], [-2.007, 5.793, -4.506], [-2.007, -1.158, -4.506], [-6.02, -1.158, -2.048], [-8.027, 2.317, -2.048], [-4.013, 2.317, -2.048], [-6.02, 5.793, -2.048], [-8.027, -4.634, -2.048], [-2.007, 5.793, -2.048], [-2.007, -1.158, -2.048], [-4.013, 0.0, -1.229], [-6.02, 3.476, -1.229], [-2.007, 3.476, -1.229], [-4.013, 6.951, -1.229], [-6.02, -3.476, -1.229], [-8.027, 0.0, -1.229], [-2.007, 10.427, -1.229], [-4.013, 0.0, 1.229], [-6.02, 3.476, 1.229], [-2.007, 3.476, 1.229], [-4.013, 6.951, 1.229], [-6.02, -3.476, 1.229], [-8.027, 0.0, 1.229], [0.0, 0.0, 1.229], [-2.007, 1.158, 2.048], [-4.013, 4.634, 2.048], [-8.027, -2.317, 2.048], [-2.007, 8.11, 2.048], [-4.013, -2.317, 2.048], [-6.02, 1.158, 2.048], [-8.027, 4.634, 2.048], [-2.007, 1.158, 4.506], [-4.013, 4.634, 4.506], [-8.027, -2.317, 4.506], [-2.007, 8.11, 4.506], [-4.013, -2.317, 4.506], [-6.02, 1.158, 4.506], [-8.027, 4.634, 4.506], [-8.027, -4.634, 5.325], [-2.007, 5.793, 5.325], [-6.02, -1.158, 5.325], [-8.027, 2.317, 5.325], [-2.007, -1.158, 5.325], [-4.013, 2.317, 5.325], [-6.02, 5.793, 5.325], [-6.068, 5.764, 7.78], [-2.006, 5.789, 7.789], [-8.003, -4.641, 7.782], [-8.037, 2.33, 7.79], [-2.035, -1.122, 7.792], [-3.99, 2.275, 7.806], [-6.023, -1.155, 7.805], [-4.059, 6.954, 8.488], [-5.995, 3.441, 8.598], [-1.972, 3.463, 8.597], [-8.037, 0.022, 8.601], [-0.015, 0.007, 8.634], [-6.03, -3.468, 8.656], [-4.038, -0.017, 8.724], [-4.087, 6.958, 10.914], [-6.026, 3.486, 11.058], [-1.849, 3.508, 11.061], [-8.028, 0.08, 11.063], [-0.089, 0.095, 11.104], [-6.004, -3.49, 11.141], [-3.995, 0.074, 11.234], [-3.907, 4.653, 11.845], [-2.167, 8.129, 11.854], [-8.037, 4.538, 12.061], [-3.985, -2.364, 12.097], [-6.072, 1.236, 12.14], [-7.928, -2.17, 12.14], [-2.012, 1.277, 12.234], [-3.992, 6.696, 13.918], [-8.775, 0.28, 14.1], [-1.875, 4.078, 14.108], [-5.477, -0.768, 14.154], [-5.149, 3.513, 14.143], [-0.958, -0.692, 14.176], [-5.285, -4.281, 14.2], [-2.263, 6.01, 15.16], [-5.426, 5.471, 15.166], [-4.257, 8.42, 15.267], [-9.32, 2.029, 15.302], [-3.391, 3.117, 15.317], [-7.23, -0.322, 15.407], [-5.438, -2.564, 15.418], [-4.402, 0.191, 15.52], [-8.46, -3.244, 15.524], [-6.318, -5.412, 15.555], [-6.301, 2.628, 15.561], [-1.302, 0.754, 15.578], [-5.645, 7.234, 16.678], [-3.681, 4.937, 16.688], [-7.658, 1.467, 16.731], [-2.688, -0.396, 16.726], [-8.723, -1.456, 16.734], [-2.634, 7.753, 16.728], [-9.618, 3.749, 16.749], [-1.719, 2.506, 16.749], [-4.657, 1.959, 16.762], [-6.654, 4.381, 16.772], [-6.78, -3.729, 16.799], [-5.736, -0.921, 16.962], [-7.979, 3.182, 18.156], [-7.1, -2.05, 18.226], [-8.046, -4.962, 18.151], [-2.991, 9.512, 18.128], [-4.018, 6.639, 18.131], [-9.012, 0.288, 18.152], [-2.026, 4.315, 18.117], [-3.003, 1.363, 18.156], [-4.001, -1.517, 18.181], [-7.03, 6.09, 18.143], [-4.979, 3.737, 18.132], [-6.012, 0.874, 18.191], [-1.324, 0.819, 19.56], [-2.354, 6.072, 19.521], [-3.328, 3.156, 19.544], [-4.33, 0.244, 19.564], [-5.374, -2.647, 19.563], [-4.344, 8.355, 19.537], [-5.348, 5.473, 19.533], [-6.334, 2.59, 19.554], [-7.372, -0.288, 19.561], [-8.388, -3.212, 19.558], [-8.366, 4.896, 19.566], [-9.358, 2.014, 19.554], [-9.693, 3.739, 20.952], [-8.715, -1.422, 20.932], [-1.644, 2.586, 20.967], [-2.656, -0.351, 20.959], [-5.726, 7.18, 20.925], [-2.701, 7.814, 20.953], [-3.675, 4.894, 20.957], [-4.625, 1.978, 20.932], [-5.692, -0.896, 20.95], [-6.727, -3.795, 20.96], [-6.681, 4.288, 20.961], [-7.675, 1.458, 20.961]]}, "structure_relaxed_in_r2scan": {"lattice_angstrom": [[-2.007, 10.427, 0.0], [-8.027, -6.951, 0.0], [-1.687, -3.215, 39.084]], "species": ["Zr", "Zr", "Zr", "Zr", "Zr", "Zr", "Zr", "Zr", "Zr", "Zr", "Zr", "Zr", "N", "N", "N", "N", "N", "N", "N", "N", "N", "N", "N", "N", "Zr", "Zr", "Zr", "Zr", "Zr", "Zr", "Zr", "Ge", "Ge", "Ge", "Ge", "Ge", "Ge", "Ge", "Ge", "Ge", "Ge", "Ge", "Ge", "Ge", "Ge", "Ge", "Ge", "Ge", "Ge", "Ge", "Ge", "Ge", "Ge", "Ge", "Ge", "Ge", "Ge", "Ge", "Ge", "Ge", "Ge", "Ge", "Ge", "Ge", "Ge", "Ge", "Ge", "Ge", "Ge", "Ge", "Ge", "Ge", "Ge", "Ge", "Ge", "Ge", "Ge", "Ge", "Ge", "Ge", "Ge", "Ge", "Ge", "Ge", "Ge", "Ge", "Ge", "Ge", "Ge", "Ge", "Ge", "Ge", "Ge", "Ge", "Ge", "Ge", "Ge", "Ge", "Ge", "Ge", "Ge", "Ge", "Ge", "Ge", "Ge", "Ge", "Ge", "Ge", "Ge", "Ge", "Ge", "Ge", "Ge", "Ge", "Ge", "Ge", "Ge", "Ge", "Ge", "Ge", "Ge", "Ge", "Ge", "Ge", "Ge", "Ge", "Ge", "Ge", "Ge", "Ge", "Ge", "Ge", "Ge", "Ge", "Ge", "Ge", "Ge", "Ge", "Ge", "Ge", "Ge", "Ge", "Ge", "Zr", "Zr", "Zr", "Zr", "Zr", "Zr", "Zr", "N", "N", "N", "N", "N", "N", "N", "N", "N", "N", "N", "N", "Zr", "Zr", "Zr", "Zr", "Zr", "Zr", "Zr", "Zr", "Zr", "Zr", "Zr", "Zr", "N", "N", "N", "N", "N", "N", "N", "N", "N", "N", "N", "N", "Zr", "Zr", "Zr", "Zr", "Zr", "Zr", "Zr", "Zr", "Zr", "Zr", "Zr", "Zr", "N", "N", "N", "N", "N", "N", "N", "N", "N", "N", "N", "N"], "cartesian_positions_angstrom": [[-5.384, 1.206, -16.785], [-4.272, 4.067, -16.8], [-2.347, 1.679, -16.802], [-7.372, 3.534, -16.777], [-3.358, -1.204, -16.779], [-1.268, 4.629, -16.781], [-3.27, 6.893, -16.776], [-2.408, 9.838, -16.787], [-8.322, 0.663, -16.772], [-6.388, 6.373, -16.687], [-7.315, -4.599, -16.69], [-6.32, -1.774, -16.69], [-3.702, 0.563, -15.6], [-5.658, 2.941, -15.6], [-2.635, 3.444, -15.59], [-8.739, 2.383, -15.567], [-3.691, 8.607, -15.572], [-1.569, 6.384, -15.571], [-4.647, 5.738, -15.352], [-0.717, 1.173, -15.355], [-6.634, 0.046, -15.344], [-7.667, 5.108, -15.192], [-4.584, -2.249, -15.197], [-7.772, -2.853, -15.193], [-5.843, 4.376, -14.182], [-4.852, -0.294, -14.174], [-1.3, 2.88, -14.189], [-9.15, 3.827, -14.176], [-4.738, 7.535, -14.172], [-8.144, -0.931, -14.167], [-6.0, -3.471, -13.942], [-4.006, 2.317, -12.235], [-7.917, 2.304, -12.104], [-2.035, -1.049, -12.113], [-2.076, 5.716, -12.118], [-7.867, -4.66, -11.846], [-6.061, 5.956, -11.853], [-6.117, -1.284, -11.85], [-5.958, 3.488, -11.108], [-2.019, 3.428, -11.105], [-4.036, 0.04, -11.104], [-9.974, 3.397, -11.094], [-8.115, -0.005, -11.103], [-3.956, 7.043, -11.097], [-6.012, -3.477, -10.805], [-5.987, 3.494, -8.634], [-2.004, 3.446, -8.632], [-4.037, 0.019, -8.63], [-10.034, 3.464, -8.624], [-8.03, 0.01, -8.629], [-3.996, 6.957, -8.624], [-6.014, -3.475, -8.413], [-6.027, 1.172, -7.799], [-3.99, 4.639, -7.798], [-2.005, 1.142, -7.798], [-8.016, 4.597, -7.78], [-8.053, -2.304, -7.78], [-3.977, -2.295, -7.779], [-1.999, 8.108, -7.786], [-8.027, -2.317, -5.325], [-2.007, 8.11, -5.325], [-6.02, 1.158, -5.325], [-8.027, 4.634, -5.325], [-2.007, 1.158, -5.325], [-4.013, 4.634, -5.325], [-4.013, -2.317, -5.325], [-6.02, -1.158, -4.506], [-8.027, 2.317, -4.506], [-4.013, 2.317, -4.506], [-6.02, 5.793, -4.506], [-8.027, -4.634, -4.506], [-2.007, 5.793, -4.506], [-2.007, -1.158, -4.506], [-6.02, -1.158, -2.048], [-8.027, 2.317, -2.048], [-4.013, 2.317, -2.048], [-6.02, 5.793, -2.048], [-8.027, -4.634, -2.048], [-2.007, 5.793, -2.048], [-2.007, -1.158, -2.048], [-4.013, 0.0, -1.229], [-6.02, 3.476, -1.229], [-2.007, 3.476, -1.229], [-4.013, 6.951, -1.229], [-6.02, -3.476, -1.229], [-8.027, 0.0, -1.229], [-2.007, 10.427, -1.229], [-4.013, 0.0, 1.229], [-6.02, 3.476, 1.229], [-2.007, 3.476, 1.229], [-4.013, 6.951, 1.229], [-6.02, -3.476, 1.229], [-8.027, 0.0, 1.229], [0.0, 0.0, 1.229], [-2.007, 1.158, 2.048], [-4.013, 4.634, 2.048], [-8.027, -2.317, 2.048], [-2.007, 8.11, 2.048], [-4.013, -2.317, 2.048], [-6.02, 1.158, 2.048], [-8.027, 4.634, 2.048], [-2.007, 1.158, 4.506], [-4.013, 4.634, 4.506], [-8.027, -2.317, 4.506], [-2.007, 8.11, 4.506], [-4.013, -2.317, 4.506], [-6.02, 1.158, 4.506], [-8.027, 4.634, 4.506], [-8.027, -4.634, 5.325], [-2.007, 5.793, 5.325], [-6.02, -1.158, 5.325], [-8.027, 2.317, 5.325], [-2.007, -1.158, 5.325], [-4.013, 2.317, 5.325], [-6.02, 5.793, 5.325], [-6.056, 5.778, 7.781], [-2.004, 5.789, 7.79], [-8.008, -4.636, 7.788], [-8.031, 2.331, 7.786], [-2.021, -1.128, 7.787], [-3.99, 2.292, 7.8], [-6.017, -1.157, 7.798], [-4.042, 6.956, 8.489], [-5.99, 3.451, 8.586], [-1.976, 3.467, 8.602], [-8.025, 0.019, 8.585], [-0.002, 0.0, 8.622], [-6.025, -3.466, 8.647], [-4.027, -0.014, 8.684], [-4.081, 6.945, 10.909], [-6.005, 3.489, 11.042], [-1.882, 3.487, 11.062], [-8.033, 0.06, 11.042], [-0.056, 0.071, 11.086], [-6.039, -3.501, 11.128], [-3.988, 0.024, 11.186], [-3.911, 4.672, 11.853], [-2.147, 8.102, 11.84], [-8.009, 4.53, 12.044], [-3.995, -2.389, 12.078], [-6.058, 1.212, 12.085], [-7.963, -2.189, 12.098], [-2.005, 1.233, 12.162], [-4.013, 6.724, 13.967], [-8.796, 0.288, 14.133], [-1.886, 4.106, 14.133], [-5.482, -0.765, 14.154], [-5.156, 3.513, 14.155], [-0.96, -0.688, 14.185], [-5.262, -4.288, 14.212], [-2.267, 6.018, 15.198], [-5.426, 5.462, 15.198], [-4.25, 8.434, 15.299], [-9.335, 2.023, 15.317], [-3.398, 3.129, 15.326], [-7.227, -0.32, 15.406], [-5.434, -2.576, 15.433], [-4.403, 0.177, 15.523], [-8.454, -3.224, 15.533], [-6.322, -5.414, 15.568], [-6.311, 2.62, 15.567], [-1.31, 0.766, 15.582], [-5.645, 7.226, 16.674], [-3.684, 4.951, 16.674], [-7.66, 1.468, 16.747], [-2.686, -0.387, 16.73], [-8.715, -1.446, 16.734], [-2.625, 7.74, 16.738], [-9.623, 3.739, 16.754], [-1.719, 2.504, 16.748], [-4.647, 1.969, 16.763], [-6.665, 4.377, 16.77], [-6.794, -3.742, 16.799], [-5.728, -0.919, 16.954], [-7.982, 3.184, 18.159], [-7.085, -2.052, 18.221], [-8.048, -4.964, 18.155], [-2.994, 9.499, 18.12], [-4.016, 6.644, 18.144], [-9.017, 0.284, 18.161], [-2.036, 4.332, 18.114], [-3.009, 1.37, 18.173], [-4.012, -1.51, 18.186], [-7.023, 6.1, 18.134], [-4.973, 3.75, 18.124], [-6.012, 0.863, 18.188], [-1.32, 0.823, 19.535], [-2.356, 6.071, 19.519], [-3.335, 3.148, 19.538], [-4.32, 0.258, 19.547], [-5.367, -2.649, 19.562], [-4.354, 8.357, 19.515], [-5.345, 5.481, 19.521], [-6.327, 2.588, 19.521], [-7.381, -0.293, 19.548], [-8.382, -3.209, 19.534], [-8.361, 4.899, 19.546], [-9.348, 2.018, 19.547], [-9.693, 3.74, 20.902], [-8.712, -1.429, 20.894], [-1.632, 2.576, 20.938], [-2.641, -0.339, 20.927], [-5.72, 7.18, 20.897], [-2.7, 7.829, 20.922], [-3.672, 4.892, 20.921], [-4.633, 1.986, 20.901], [-5.693, -0.892, 20.911], [-6.73, -3.807, 20.936], [-6.696, 4.281, 20.931], [-7.684, 1.463, 20.939]]}}], "notes_on_the_results": {"notes": ["the search could add or remove atoms at the chemical potentials given, as if from a reservoir, and the interface energy includes what that gained; had the two crystals been their only source, with pure elements left over, the same cells would give 2.12 J/m², or less if those elements reacted in turn"]}, "run_times": ["structure search with the learned potential PET-MAD, 3 runs (121 to 210 atoms): 487 to 1,167 s each on 16 vCPUs (AMD EPYC, Intel Xeon).", "r²SCAN relaxation in our DFT code (210 atoms): 221 s on 60 vCPUs (Intel Xeon).", "r²SCAN single point in our DFT code (210 atoms): 1,535 s on 60 vCPUs (Intel Xeon)."]}